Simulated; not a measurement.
{"formula": "SrCaMgSbAs", "space_group": "Cmc2_1", "property": "band gap under pressure", "method": {"name": "r²SCAN+rVV10, from cells of slightly less and more volume with the shape and atoms relaxed, at 0 K", "program": "dft", "known_error": "In our tests of r²SCAN on nine mostly stiff crystals without moments, the gap's dE/d ln V was on average 1.0 eV from the measured one and its dE/dP 7 meV per GPa, though a soft crystal's error per GPa can be many times that."}, "notes": ["The slopes leave out spin–orbit coupling, which can change them.", "The remaining notes are on the crystal's structure and ground state.", "The gap in r²SCAN+rVV10 is typically 20 to 30% too narrow, by our tests.", "With spin–orbit coupling a gap in r²SCAN+rVV10 is usually too narrow, so it needn't be nearer the real one than the gap without."], "values": {"gap_slope_with_pressure_meV_per_GPa": -29.6, "gap_slope_with_log_volume_eV": 1.2, "least_direct_gap_slope_with_log_volume_eV": 2.88, "hydrostatic_bulk_modulus_GPa": 40.5}, "structure": {"cell": {"a": 4.494, "b": 17.094, "c": 7.605}, "sites": [["Sr", "4a", 0, 0.2106, 0], ["Ca", "4a", 0, 0.0344, 0.3557], ["Mg", "4a", 0, 0.4036, 0.1879], ["Sb", "4a", 0, 0.4348, 0.5639], ["As", "4a", 0, 0.1676, 0.5975]], "relaxed_in": "r²SCAN+rVV10", "starting_structure": "a calculated one from the Open Quantum Materials Database"}, "ground_state": {"method": "r²SCAN+rVV10", "program": "dft", "energy_above_hull_meV_per_atom": 0, "band_gap_eV": 1.31, "band_gap_with_spin_orbit_eV": 1.17, "magnetic_order": "none"}, "notes_on_the_results": {"notes": ["With 2% less and more volume (steps of 0.02 in ln V), and the shape and atoms relaxed, the pressure changes by +0.84 and −0.78 GPa, which is a bulk modulus of 40.5 GPa. Each 1% of volume changes a by 0.17%, b by 0.31% and c by 0.53%.", "The r²SCAN+rVV10 gap changes by −25 meV when squeezed and by +23 meV when stretched, so dE/d ln V is 1.20 eV and dE/dP is −29.6 meV per GPa.", "The least direct gap changes by −58 meV when squeezed and by +57 meV when stretched, so its dE/d ln V is 2.88 eV and its dE/dP is −71.0 meV per GPa."]}, "run_times": {"this_property": ["r²SCAN+rVV10 relaxation in a fixed cell, 8 runs (10 atoms, 160 k-points): from 17 s (2 steps) to 34 s (4 steps) on 16 vCPUs (AMD EPYC), summing to 3.1 min.", "r²SCAN+rVV10 single point with band energies, 3 runs (10 atoms, 45 k-points, bands at 30 k-points): 27 to 29 s each on 4 vCPUs (AMD EPYC), summing to 84 s.", "Together these used 56 vCPU-minutes."]}}